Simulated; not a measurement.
{"material": "amorphous Ge₆Te₈₃Se₁₁", "family": "selector and phase-change alloys", "design": {"base": "Te", "second": "Se", "second_percent": 11, "third": "Ge", "third_percent": 6, "fourth": null, "fourth_percent": 0}, "nominal_atomic_percent": {"Ge": 6.0, "Se": 11.0, "Te": 83.0}, "method": "One cell of this glass. A learned potential (a NEP) made a melt of about 100 atoms at 1400 K. The DFT code then cooled it on r²SCAN+rVV10's own forces, from 1200 to 300 K at 14 K/ps under 0.3 GPa, at Γ, with large-core PAW datasets, a cutoff of 300 eV, a smearing of 0.15 eV, steps of 10 fs and a loose convergence of the electrons. It then relaxed the atoms and the volume at 0 K, with its usual datasets. One cell's values scatter about the glass's. The load was chosen to bring six trial glasses near their measured densities when a learned potential cooled them. So fast a quench leaves more disorder than a real glass has, and the composition may really crystallise or unmix. The DFT code calculated the cells in r²SCAN+rVV10 at Γ, without spin. A cell counts as relaxed if no force is over 0.15 eV/Å. A learned potential proposes how the ions follow a strain or a field, and directions in which it slides are pinned. That can leave one cell's modulus a fifth too high. The moduli are Voigt's averages, an upper bound. Neighbours are counted within 0.4 Å of the sum of their covalent radii but not across four-membered rings, and their means are over the atoms. The mean bond length averages each kind of bond's median. The formation energy is from the elements' crystals, in the same build and at the same cutoff but on their own k-meshes, with no correction. The electrons' responses are plain r²SCAN's. ε∞ and the Born charges are by perturbation theory, on a shifted 2×2×2 mesh. The spectrum is the DFT code's, of independent electrons on a 2×2×2 mesh, with the empty bands raised by HSE06's shift. Tauc's line is fitted where α is 100,000 to 400,000 per cm. The index is at 1550 nm, from that spectrum alone. The index leaves out the defects' absorption, below the Tauc gap or under 0.25 eV in r²SCAN. From that cut up to the foot of the range of Tauc's fit, or to 0.2 eV above the cut if that is higher, ε₂ is capped by a curve of Tauc's form, (1 − cut/E)², which is scaled to meet the spectrum there, so that ε₂ falls to zero with no step. That shape is a choice. The cut, and the share of ε₂ that the cap keeps, are the whole glass's. A nearly gapless cell's index can be a fifth from the others'. In plain r²SCAN this cell's gap is 0.77 eV at Γ, but 0.60 eV on the spectrum's mesh, so a gap at Γ overstates its band gap.", "check_against_measurements": "None of these values has been checked against measurements.", "atoms_in_the_cell": {"Ge": 6, "Se": 11, "Te": 83}, "density_g_per_cm3": 5.405, "youngs_modulus_gpa": null, "mean_coordination": 2.18, "mean_bond_length_angstrom": 2.722, "formation_energy_ev_per_atom": 0.086, "static_dielectric_constant": 24.121, "refractive_index": 3.995, "tauc_gap_ev": 0.85, "bulk_modulus_gpa": null, "shear_modulus_gpa": null, "electronic_dielectric_constant": 14.591, "hse06_gap_between_levels_at_gamma_ev": 1.102, "failures": [], "structure_relaxed_by_dft": {"cubic_cell_side_angstrom": 15.403, "positions_angstrom": {"Ge": [[3.594, 2.112, 6.422], [11.129, 0.724, 13.959], [8.368, 12.721, 2.323], [5.422, 13.868, 10.47], [14.898, 0.13, 9.92], [12.471, 12.962, 7.991]], "Se": [[11.684, 13.937, 14.713], [9.751, 0.653, 12.047], [9.305, 10.483, 14.267], [10.842, 2.936, 4.045], [7.889, 14.681, 1.086], [13.272, 7.045, 1.471], [13.727, 14.392, 11.582], [12.263, 5.439, 8.102], [1.551, 1.659, 7.362], [12.242, 4.292, 13.982], [10.667, 13.06, 6.447]], "Te": [[0.661, 5.089, 14.696], [5.303, 1.991, 10.052], [3.074, 0.434, 3.173], [7.655, 13.809, 13.965], [4.946, 15.372, 5.832], [8.789, 12.699, 8.964], [9.92, 5.681, 11.63], [15.179, 2.962, 1.689], [14.491, 1.246, 3.877], [0.185, 6.329, 4.12], [1.365, 12.409, 5.105], [11.571, 4.128, 1.066], [11.49, 2.145, 10.65], [10.803, 1.529, 8.071], [12.337, 7.315, 3.879], [14.462, 2.775, 9.67], [14.848, 11.276, 2.702], [3.22, 6.239, 7.719], [6.746, 2.068, 4.744], [0.896, 4.33, 6.032], [13.259, 9.291, 0.23], [10.111, 1.742, 0.796], [0.147, 11.136, 9.204], [5.383, 9.182, 5.537], [13.455, 10.606, 7.473], [1.455, 8.754, 4.624], [1.505, 3.876, 10.381], [10.854, 7.236, 6.968], [8.904, 0.293, 4.447], [12.318, 8.049, 13.31], [7.303, 12.051, 11.231], [3.036, 3.613, 4.307], [5.871, 0.528, 13.458], [4.989, 6.538, 4.798], [1.766, 8.655, 7.385], [11.153, 10.432, 12.472], [15.244, 7.072, 10.44], [11.38, 13.54, 10.297], [14.493, 9.639, 11.301], [5.919, 6.623, 2.107], [8.674, 3.18, 7.477], [3.586, 9.904, 2.248], [3.546, 8.148, 14.695], [12.858, 15.072, 1.335], [1.891, 14.97, 13.13], [10.861, 11.832, 2.437], [3.057, 5.722, 0.607], [7.295, 15.247, 9.142], [1.069, 9.67, 0.967], [9.641, 7.878, 3.232], [14.455, 6.856, 7.821], [13.342, 2.027, 13.415], [4.654, 12.099, 8.355], [5.095, 3.685, 7.857], [4.996, 11.743, 0.514], [8.787, 7.685, 10.193], [11.805, 13.817, 4.097], [7.535, 8.702, 13.566], [7.005, 3.059, 13.586], [7.496, 4.385, 1.743], [9.579, 4.727, 5.34], [2.071, 15.153, 10.406], [5.593, 2.355, 2.178], [9.475, 10.092, 4.903], [1.808, 1.295, 0.792], [8.66, 6.383, 14.241], [5.016, 5.986, 11.413], [1.851, 12.261, 13.774], [11.034, 9.049, 9.116], [2.662, 13.801, 7.245], [13.312, 3.331, 5.156], [3.471, 10.298, 10.19], [7.243, 10.52, 1.539], [14.261, 14.773, 7.488], [15.301, 13.732, 1.373], [2.725, 7.467, 12.135], [4.2, 11.261, 12.717], [3.144, 13.019, 3.049], [1.832, 3.213, 13.004], [7.732, 9.27, 6.929], [7.591, 13.268, 4.736], [7.563, 3.7, 10.915], [5.558, 7.162, 8.987]]}}, "notes_on_the_results": {"why_null": "Values of youngs_modulus_gpa, bulk_modulus_gpa and shear_modulus_gpa that aren't known to be sound are left out."}, "run_times": ["melt and quench on a learned NEP in LAMMPS, and an anneal on PET-MAD-S 1.6, of which only 4 hot melts are used here, 6 runs (100 atoms): 1,014 to 1,078 s each on 4 vCPUs (AMD EPYC).", "r²SCAN+rVV10 dynamics in the DFT code, for one of a quench's four stages, 16 runs (100 atoms): 185 to 242 s each on one H100.", "r²SCAN+rVV10 relaxation, 4 runs (100 atoms): 129 to 246 s each on 8 vCPUs (AMD EPYC, Intel Xeon).", "r²SCAN optical spectrum and HSE06 levels in the DFT code, 4 runs (100 atoms): 179 to 404 s each on 16 vCPUs (AMD EPYC, Intel Xeon).", "r²SCAN+rVV10 elastic constants in the DFT code, with the ions' moves proposed by the learned potential PET-MAD-S 1.6, 4 runs (100 atoms): 253 to 541 s each on 16 vCPUs (AMD EPYC, Intel Xeon).", "r²SCAN response to a field in the DFT code, 2 runs (100 atoms): 29 to 41 s each on one H100.", "r²SCAN+rVV10 force constants in the DFT code, along moves proposed by the learned potential PET-MAD-S 1.6, 2 runs (100 atoms): 123 to 183 s each on 16 vCPUs (AMD EPYC)."]}